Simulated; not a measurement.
{"formula": "Rb3Ce(PO4)2", "space_group": "P-3m1", "property": "magnetic ground state among collinear orders", "method": {"name": "r²SCAN+U (U = 1 eV on Ce)", "program": "dft", "known_error": "On oxides and halides of Ce and uranium we have tested it on only two measured magnets, which are too few to give its error."}, "notes": ["The moments are spins alone, and a site's is that within a sphere whose radius is about 0.4 of its atom's shortest bond.", "The electrons with a U may settle in several states, and this is the lowest that a search found in this cell. The moment on Ce is the spin alone, without the orbital moment, which opposes the spin and is usually larger.", "In our tests on UO₂, CeO₂ and CeF₃, the gap in r²SCAN+U was about 1 to 3 eV too narrow (against the measured gaps in Chen and Kaltsoyannis, J. Phys. Chem. C 126, 11426, 2022; Lukens et al., Chemical Science, 2023; and Itoh et al., Journal of Luminescence, 2009)."], "caution": "Some of these results are doubtful; see the notes after them.", "structure": {"cell": {"a": 5.85, "c": 8.099}, "sites": [["Rb", "1a", 0, 0, 0], ["Rb", "2d", "1/3", "2/3", 0.2585], ["Ce", "1b", 0, 0, 0.5], ["P", "2d", "1/3", "2/3", 0.7394], ["O", "2d", "1/3", "2/3", 0.9258], ["O", "6i", 0.1896, 0.8104, 0.671]], "relaxed_in": "r²SCAN+U (U = 1 eV on Ce)", "starting_structure": "a calculated one from the Alexandria database"}, "values": {"magnetic_order": "ferromagnetic", "kind_of_order_is_decided_in_this_method": false, "net_moment_μB_per_formula_unit": 1.0, "magnetisation_T": 0.049, "site_moments_μB": {"Ce": 0.94}}, "ground_state": {"method": "r²SCAN+U", "program": "dft", "energy_above_hull_meV_per_atom": 0}, "notes_on_the_results": {"notes": ["The lowest orders that were compared lie within 1 meV per magnetic atom of each other, so in this method the crystal would order only below about 10 K, if at all, unless other pairs of spins couple more strongly.", "The magnetic order is undecided, since the lowest states are too close to rank with confidence. One of them has opposed spins and no net moment, and the values are for another.", "This is the lowest state found from five collinear starts. With the full k-points, and relaxed only where that promised a gain, the best other state, in which the share of Ce–Ce pairs that are opposed is 2/3 at 5.85 Å and all at 8.10 Å, lies within 0.1 meV per Ce of it."]}}